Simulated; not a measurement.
{"title": "HCl breaking the last Si–Ge back bond of (*Ge)SiHCl₂, on Ge(111), with one H on each top Ge atom", "sort": "cleavage of the last back bond", "process": "chemical etching, by neutral molecules or atoms in a vacuum, with no ions, light or solvent", "equation": "(*Ge)SiHCl₂ + HCl(g) → *GeH + SiHCl₃(g)", "notation": "A star marks an atom that is bound to the rest of the solid, a dot a dangling bond, and (g) one molecule or atom in the gas.", "surface": "Ge(111), with one H on each top Ge atom. In place of one H, a further Si atom with H, Cl and Cl was bound to the surface.", "molecules": ["HCl, hydrogen chloride"], "series": [{"series": "A molecule breaks one of a surface atom's bonds (the proton's relay: none; the surface: Ge(111), with one H on each top Ge atom; the site: 1; the bond: to *Ge (a back bond); the atom's end groups: HCl₂; the atom's bonds to the solid: 1; the added atom: Si)", "what_changes": "the etchant", "here": "HCl"}, {"series": "A molecule breaks one of a surface atom's bonds (the etchant: HCl; the proton's relay: none; the surface: Ge(111), with one H on each top Ge atom; the site: 1; the bond: to *Ge (a back bond); the atom's bonds to the solid: 1; the added atom: Si)", "what_changes": "the atom's end groups", "here": "HCl₂"}, {"series": "A molecule breaks one of a surface atom's bonds (the etchant: HX; the proton's relay: none; the surface: Ge(111), with one H on each top Ge atom; the site: 1; the bond: to *Ge (a back bond); the atom's end groups: HX₂; the atom's bonds to the solid: 1; the added atom: Si)", "what_changes": "the halogen X", "here": "Cl"}], "method": {"slab": "The slab was cut from the bulk crystal, with 3 bilayers and an H-capped back. The lowest bilayer and its H are held. For this record DFT relaxed all but the 27 held atoms of the slab's 75 (Ge₅₄SiH₁₈Cl₂), in a periodic cell of 12.00 by 12.00 Å at 120° (1.25 nm²) that is 27.5 Å high. The cell's sides and the held atoms' places were set beforehand, with our DFT code, another plane-wave PAW code.", "dft": "Plane-wave PAW DFT in VASP 6.6.1, with a cutoff of 500 eV, a 2×2 mesh of k-points shifted from Γ by 0.5 and 0.5 of a step, Gaussian smearing of 0.01 eV and a dipole correction. Each gas is one molecule in a box, at the same cutoff. The PAW datasets are VASP's Cl_h, Ge_GW, Ge_d, H_GW and Si, whose projectors are applied in real space on slabs. Of an element's two, the one with the d shell as valence is for its atoms in the bonds that the search named, those that leave, those bound to N, O or F before the step, and a gas's. Structures were converged on r²SCAN+rVV10's own forces, to 0.045 eV/Å unless a doubt says otherwise, by our optimiser, in which a learned potential only chooses the next point. Each energy is then a single point from a fresh start, with its total moment held at a whole number. Where a closed shell on a slab had orbitals that polarise easily, or a narrow gap, a start with opposed moments was tried too, and a triplet if that won, if the gap was narrow or, in r²SCAN+rVV10, if one atom had filled and empty levels close together. A molecule with a small gap was tried at other total moments. Other methods began from r²SCAN+rVV10's moments, and on a slab kept an open shell's total. The lowest state is given, and that search can miss a lower one. The values in HSE06-D3(BJ), rev-vdW-DF2 and RPBE are such single points on r²SCAN+rVV10's structures, and not those methods' own minima or saddles. RPBE has no dispersion term, so can put a state that dispersion binds, as it does a large adsorbed molecule, far too high. Short launches in RPBE start each run, seed its spins, and print the charges of r²SCAN+rVV10's orbitals, which they then hold still. Their energies and forces, of which VASP can warn, aren't used. HSE06's exact exchange is on VASP's coarser grid (PRECFOCK = Fast), which by an estimate puts about 1% of such cases off by 0.02 to 0.05 eV, or over 10% of a small value.", "search": "Paths were searched with the potential PET-MAD (PET-MAD-S 1.6, learned from r²SCAN without spin), with D3(BJ) added. From 1 choice of reacting atoms it relaxed 112 poses with the bonds half made, tried to climb from 16 of them to saddles, and drove the bonds from 10 other starts, and found 10 paths, repeats included. 3 of the lowest paths were then tried in DFT. The record gives one that runs downhill from the gas if there is one, and otherwise the lowest, preferring those without side reactions. Each saddle has a negative curvature in DFT, and was followed down on both sides. A lower path, or another reaction altogether, may exist. Any barrier between the gas and the path's start wasn't searched for in DFT. Beside those counts, a second search from 40 new starts, with another learned potential, offered DFT one further path. The path that is given came from it. The lowest product was also sought by a second search, from new starts.", "clusters": "A value “on a cluster” is the slab's in HSE06-D3(BJ), plus the named method's less HSE06-D3(BJ)'s on H11Cl3Ge4Si, which is cut from each structure around the reacting atoms, with H on its 9 cut bonds. A gas is its own cluster. Those runs are PySCF's, all-electron and scalar-relativistic (X2C), with density fitting and no counterpoise correction. The functionals are in x2c-TZVPPall with added diffuse functions, and the VV10 and rVV10 terms are evaluated on densities that were converged without them. Whatever the cluster leaves out, such as most of a molecule's binding by dispersion, stays the hybrid's. As a test of the cut, the change from r²SCAN+rVV10 to HSE06-D3(BJ) in the barrier differs by 0.00 eV between cluster and slab, or 0% of that value. In six steps of deposition, ωB97M-V's values on a cluster lay a mean 0.07 eV (6%) from its values on the whole slab in our DFT code, mostly binding more, and 0.19 eV (25%) for one adsorption.", "zero_point_terms": "They are harmonic, from the vibrations of 10 atoms at and around the reacting bonds, with all the others held. DFT's are from central differences of 0.03 Å, which soften the turning of an X–H, so that a free H₂'s or HF's reads up to about 200i cm⁻¹. "}, "known_errors": ["Where 17 saddles from the same search were set against experiments, mostly for small molecules on silicon and metals, r²SCAN+rVV10's energy from the gas was off by 0.38 eV on average (70% of their mean size), and too low in 16. Against seven measured activation energies of eliminations from silanes, halodisilanes and germanes in the gas, r²SCAN+rVV10 with zero-point terms was off by 0.18 eV on average (8%), and missed our mark on the changes between like reactions (0.28 eV off, or about 100% of their mean size). On those molecules ωB97M-V (7%) and CCSD(T) (5%) met our marks. The highest step of one atom's removal didn't predict the measured activation energies of eight whole etches of Si and SiO₂, and missed our mark. Three of those, all by halogens or their atoms, had a stage for which no path to a stable product was found, and the other five were off by 0.8 eV on average (about 80%). These checks, and any counts of repeated searches, are from calculations in our DFT code, another code. The quickest 26 of 28 steps that were searched afresh in both codes had the same sort of outcome, though in one a search found only a part of the path. Their r²SCAN+rVV10 barriers and other energies differed by a mean 0.018 eV (under 2%), and by at most 0.05 eV but for two reaction energies (0.13 and 0.28 eV), whose searches probably found different products. The other 2 weren't compared.", "In a random 44 steps with a whole barrier, a harder search from another seed moved that by a mean 0.04 eV (3%), and lowered no highest saddle by over 0.05 eV, but in two it found only a barrier 0.3 or 0.5 eV (5 or 48%) higher. Of eight with a partial or stray path, it lowered one by 1.05 eV (75% of those barriers' mean). Of 11 with no barrier, it gave a saddle in one. ", "Energies are electronic ones, extrapolated to no smearing, with no zero-point, thermal or entropy terms and no spin–orbit coupling. They hold for this slab and coverage, and the slab's size wasn't varied for this case."], "reacting_bonds": {"mechanism_searched": "The reacting Si atom gains Cl, and the Ge atom from which it parts gains H.", "site_and_mechanism": "directly", "bonds_to_form": ["Si72–Cl76", "Ge46–H77"], "bonds_to_break": ["Cl76–H77", "Si72–Ge46"]}, "outcome": "One saddle was found on the path.", "values": [{"quantity": "barrier", "definition": "The energy of the saddle less that of the path's start.", "eV": {"r²SCAN+rVV10": 1.47, "HSE06-D3(BJ)": 1.61, "rev-vdW-DF2": 1.41, "RPBE": 1.63, "ωB97M-V on a cluster": 1.76}, "agreement": "The slab's 3 methods with dispersion span 0.20 eV, or 14% of r²SCAN+rVV10's value.", "zero_point_term_to_add_eV": {"r²SCAN+rVV10": -0.03}}, {"quantity": "saddle's energy from the gas", "definition": "The energy of the saddle less that of the reactants apart. It's negative where the saddle lies below the gas's level.", "eV": {"r²SCAN+rVV10": 1.27, "HSE06-D3(BJ)": 1.37, "rev-vdW-DF2": 1.2, "RPBE": 1.69, "ωB97M-V on a cluster": 1.55}, "agreement": "The slab's 3 methods with dispersion agree on the sign, and span 0.17 eV, or 13% of r²SCAN+rVV10's value. RPBE, without dispersion, has the same sign as r²SCAN+rVV10.", "zero_point_term_to_add_eV": {"r²SCAN+rVV10": -0.02}}, {"quantity": "reverse barrier", "definition": "The energy of the saddle less that of the path's end.", "eV": {"r²SCAN+rVV10": 1.99, "HSE06-D3(BJ)": 1.97, "rev-vdW-DF2": 1.83, "RPBE": 2.29, "ωB97M-V on a cluster": 2.27}, "agreement": "The slab's 3 methods with dispersion span 0.16 eV, or 8% of r²SCAN+rVV10's value.", "zero_point_term_to_add_eV": {"r²SCAN+rVV10": -0.07}}, {"quantity": "largest rise", "definition": "Each method's own largest rise from one state to a later one, between the reactants and the products, among the states that it calculated. In r²SCAN+rVV10 it's from the path's start to the saddle.", "eV": {"r²SCAN+rVV10": 1.47, "HSE06-D3(BJ)": 1.61, "rev-vdW-DF2": 1.41, "RPBE": 1.69, "ωB97M-V on a cluster": 1.76}, "agreement": "The slab's 3 methods with dispersion span 0.20 eV, or 14% of r²SCAN+rVV10's value.", "zero_point_term_to_add_eV": {"r²SCAN+rVV10": -0.03}}, {"quantity": "adsorption energy", "definition": "The energy of the path's start less that of the reactants apart. It's negative where the gas binds, before it reacts. Only places near the reacting sites were searched.", "eV": {"r²SCAN+rVV10": -0.2, "HSE06-D3(BJ)": -0.24, "rev-vdW-DF2": -0.21, "RPBE": 0.06, "ωB97M-V on a cluster": -0.21}, "agreement": "The slab's 3 methods with dispersion agree on the sign, and span 0.04 eV, or 20% of r²SCAN+rVV10's value. RPBE, without dispersion, has the opposite sign to r²SCAN+rVV10.", "zero_point_term_to_add_eV": {"r²SCAN+rVV10": 0.02}}, {"quantity": "reaction energy", "definition": "The energy of the products apart less that of the reactants apart. It's negative where the step releases energy. The surface after was relaxed from this path's end, and may not be in its lowest form.", "eV": {"r²SCAN+rVV10": -0.47, "HSE06-D3(BJ)": -0.2, "rev-vdW-DF2": -0.36, "RPBE": -0.81, "ωB97M-V on a cluster": -0.36}, "agreement": "The slab's 3 methods with dispersion agree on the sign, and span 0.27 eV, or 57% of r²SCAN+rVV10's value. RPBE, without dispersion, has the same sign as r²SCAN+rVV10.", "zero_point_term_to_add_eV": {"r²SCAN+rVV10": 0.05}}, {"quantity": "reaction energy before anything leaves", "definition": "The energy of the path's end less that of the reactants apart.", "eV": {"r²SCAN+rVV10": -0.72, "HSE06-D3(BJ)": -0.6, "rev-vdW-DF2": -0.62, "RPBE": -0.6, "ωB97M-V on a cluster": -0.72}, "agreement": "The slab's 3 methods with dispersion agree on the sign, and span 0.12 eV, or 17% of r²SCAN+rVV10's value. RPBE, without dispersion, has the same sign as r²SCAN+rVV10.", "zero_point_term_to_add_eV": {"r²SCAN+rVV10": 0.06}}, {"quantity": "desorption energy of what leaves", "definition": "The energy of the products apart less that of the path's end. It includes the surface's relaxation afterwards, and no barrier to it was searched for.", "eV": {"r²SCAN+rVV10": 0.25, "HSE06-D3(BJ)": 0.4, "rev-vdW-DF2": 0.27, "RPBE": -0.21, "ωB97M-V on a cluster": 0.36}, "agreement": "The slab's 3 methods with dispersion agree on the sign, and span 0.15 eV, or 60% of r²SCAN+rVV10's value. RPBE, without dispersion, has the opposite sign to r²SCAN+rVV10.", "zero_point_term_to_add_eV": {"r²SCAN+rVV10": -0.01}}], "rate_constants": {"about": "log₁₀ of rates in s⁻¹ over one saddle at one site, by harmonic transition-state theory. Each takes its method's energies, and r²SCAN+rVV10's quantum vibrations of the atoms that the zero-point terms cover, with those under 50 cm⁻¹ raised to that. The spread is that of the methods with dispersion. It isn't the whole error, since tunnelling, other paths, anharmonic motion and the other atoms' entropy are left out. None is given where a barrier is too low for the theory, or from a molecule that the method binds by under 3kT. They haven't been checked against measurements, and aren't rates of growth or etching.", "tables": [{"of": "From the gas over the saddle. It's for a free site and an ideal gas at 1 Torr, and holds while adsorbed molecules mostly desorb again. None is given where they would mostly fill the site.", "rates": [{"celsius": 25, "log10_per_second": {"r²SCAN+rVV10": -18.5, "HSE06-D3(BJ)": -20.2, "rev-vdW-DF2": -17.4, "RPBE": -25.7, "ωB97M-V on a cluster": -23.2}, "spread_in_decades": 5.8}, {"celsius": 250, "log10_per_second": {"r²SCAN+rVV10": -9.4, "HSE06-D3(BJ)": -10.4, "rev-vdW-DF2": -8.8, "RPBE": -13.5, "ωB97M-V on a cluster": -12.1}, "spread_in_decades": 3.3}, {"celsius": 600, "log10_per_second": {"r²SCAN+rVV10": -4.4, "HSE06-D3(BJ)": -5.0, "rev-vdW-DF2": -4.0, "RPBE": -6.9, "ωB97M-V on a cluster": -6.0}, "spread_in_decades": 2.0}]}, {"of": "From the path's start over the saddle. The molecule can desorb instead, so this doesn't rank gases by how readily they react.", "rates": [{"celsius": 25, "log10_per_second": {"r²SCAN+rVV10": -13.2, "HSE06-D3(BJ)": -15.5, "rev-vdW-DF2": -12.2, "RPBE": null, "ωB97M-V on a cluster": -18.1}, "spread_in_decades": 5.9}, {"celsius": 250, "log10_per_second": {"r²SCAN+rVV10": -2.9, "HSE06-D3(BJ)": -4.3, "rev-vdW-DF2": -2.4, "RPBE": null, "ωB97M-V on a cluster": -5.7}, "spread_in_decades": 3.3}]}, {"of": "Backwards from the path's end over the saddle. The molecule can desorb instead, so this doesn't rank gases by how readily they react.", "rates": [{"celsius": 25, "log10_per_second": {"r²SCAN+rVV10": -20.1, "HSE06-D3(BJ)": -19.8, "rev-vdW-DF2": -17.3, "RPBE": null, "ωB97M-V on a cluster": -24.8}, "spread_in_decades": 7.5}, {"celsius": 250, "log10_per_second": {"r²SCAN+rVV10": -6.0, "HSE06-D3(BJ)": -5.8, "rev-vdW-DF2": -4.4, "RPBE": null, "ωB97M-V on a cluster": -8.7}, "spread_in_decades": 4.3}, {"celsius": 600, "log10_per_second": {"r²SCAN+rVV10": 1.5, "HSE06-D3(BJ)": 1.6, "rev-vdW-DF2": 2.4, "RPBE": null, "ωB97M-V on a cluster": -0.1}, "spread_in_decades": 2.5}]}]}, "notes": ["A separate search over sites and conformers found no product of this equation alone that lies more than 0.05 eV below this path's."], "states": {"about": "All of these are r²SCAN+rVV10's, unless a key names another method. An atom's number is its place in the cell, and a bonded neighbour is any atom within about 1.3 times the sum of the covalent radii, which at a saddle can be a mere contact. Energies count from the surface before the step, with any arriving gas far away. An imaginary wavenumber is from DFT's curvature along a direction that the optimiser's model gave, so its size is roughly a lower limit. Stiff vibrations are the harmonic ones above 1300 cm⁻¹, of the atoms around the reacting bonds alone. A slab's gap and edges are those of the whole thin slab at its k-points, surface states and underside included, so they aren't the material's own. Those points omit Γ, so they can overstate even the slab's gap, and serve only to compare states. Where a molecule has no bound empty level, its LUMO is a state of its box. The dipole is the whole cell's, and is positive where its positive end is on top. Bader's charges are left out where their basins were doubtful, and on a slab with covalent bonds between like atoms, where their signs can mislead. Hirshfeld's are on another scale, and are usually several times smaller. ", "in_order": [{"state": "the surface before the step", "is": "a minimum", "lengths_Å": {"Si72–Ge46": 2.37}, "stiff_vibrations_per_cm": [2217], "bonded_neighbours_Å": {"Ge46": "Si72 2.37, Ge40 2.44, Ge39 2.44, Ge37 2.45", "Si72": "H73 1.48, Cl75 2.05, Cl74 2.05, Ge46 2.37"}, "hirshfeld_charges_e": {"Ge46": -0.02, "Si72": 0.26}, "gap_eV": {"r²SCAN+rVV10": 1.49, "HSE06-D3(BJ)": 1.82}, "band_edges_from_the_vacuum_eV": {"r²SCAN+rVV10": {"highest_filled": -4.91, "lowest_empty": -3.42}, "HSE06-D3(BJ)": {"highest_filled": -5.11, "lowest_empty": -3.29}}, "dipole_e_Å": -0.15}, {"state": "the arriving gas", "is": "a molecule of HCl", "lengths_Å": {"Cl76–H77": 1.28}, "stiff_vibrations_per_cm": [2979], "bonded_neighbours_Å": {"Cl76": "H77 1.28", "H77": "Cl76 1.28"}, "hirshfeld_charges_e": {"Cl76": -0.11, "H77": 0.11}, "homo_lumo_gap_eV": {"r²SCAN+rVV10": 7.79, "HSE06-D3(BJ)": 8.3}}, {"state": "the path's start", "is": "a minimum", "energy_eV": -0.2, "lengths_Å": {"Si72–Cl76": 4.7, "Ge46–H77": 4.75, "Cl76–H77": 1.28, "Si72–Ge46": 2.37}, "stiff_vibrations_per_cm": [2220, 2900], "bonded_neighbours_Å": {"Ge46": "Si72 2.37, Ge40 2.44, Ge39 2.45, Ge37 2.45", "Si72": "H73 1.48, Cl75 2.06, Cl74 2.06, Ge46 2.37", "Cl76": "H77 1.28", "H77": "Cl76 1.28"}, "hirshfeld_charges_e": {"Ge46": -0.02, "Si72": 0.26, "Cl76": -0.08, "H77": 0.08}, "gap_eV": {"r²SCAN+rVV10": 1.49, "HSE06-D3(BJ)": 1.82}, "dipole_e_Å": -0.2}, {"state": "the saddle", "is": "a saddle", "energy_eV": 1.27, "lengths_Å": {"Si72–Cl76": 2.73, "Ge46–H77": 1.83, "Cl76–H77": 1.82, "Si72–Ge46": 2.71}, "angles_deg": {"H77–Cl76–Si72": 36, "Ge46–Si72–Cl76": 82, "Cl76–H77–Ge46": 155, "Si72–Ge46–H77": 37}, "imaginary_wavenumber_per_cm": 566, "stiff_vibrations_per_cm": [1419, 2181], "bonded_neighbours_Å": {"Ge46": "H77 1.83, Ge40 2.44, Ge39 2.45, Ge37 2.45, Si72 2.71", "Si72": "H73 1.48, H77 1.65, Cl74 2.03, Cl75 2.03, Ge46 2.71", "Cl76": "none", "H77": "Si72 1.65, Ge46 1.83"}, "hirshfeld_charges_e": {"Ge46": 0.07, "Si72": 0.29, "Cl76": -0.24, "H77": -0.04}, "gap_eV": {"r²SCAN+rVV10": 1.48, "HSE06-D3(BJ)": 1.81}, "dipole_e_Å": -0.51}, {"state": "the path's end", "is": "a minimum", "energy_eV": -0.72, "lengths_Å": {"Si72–Cl76": 2.03, "Ge46–H77": 1.54, "Cl76–H77": 3.19, "Si72–Ge46": 4.25}, "stiff_vibrations_per_cm": [2048, 2315], "bonded_neighbours_Å": {"Ge46": "H77 1.54, Ge40 2.44, Ge37 2.44, Ge39 2.44", "Si72": "H73 1.46, Cl74 2.03, Cl75 2.03, Cl76 2.03", "Cl76": "Si72 2.03", "H77": "Ge46 1.54"}, "hirshfeld_charges_e": {"Ge46": 0.05, "Si72": 0.33, "Cl76": -0.07, "H77": -0.07}, "gap_eV": {"r²SCAN+rVV10": 1.48, "HSE06-D3(BJ)": 1.82}, "dipole_e_Å": -0.14}, {"state": "the surface after the step", "is": "a minimum", "lengths_Å": {"Ge46–H77": 1.54}, "stiff_vibrations_per_cm": [2037], "bonded_neighbours_Å": {"Ge46": "H77 1.54, Ge40 2.44, Ge39 2.44, Ge37 2.44", "H77": "Ge46 1.54"}, "hirshfeld_charges_e": {"Ge46": 0.05, "H77": -0.06}, "gap_eV": {"r²SCAN+rVV10": 1.49, "HSE06-D3(BJ)": 1.82}, "band_edges_from_the_vacuum_eV": {"r²SCAN+rVV10": {"highest_filled": -4.69, "lowest_empty": -3.2}, "HSE06-D3(BJ)": {"highest_filled": -4.87, "lowest_empty": -3.05}}, "dipole_e_Å": 0.0}, {"state": "the leaving gas", "is": "a molecule of SiHCl₃", "lengths_Å": {"Si72–Cl76": 2.03}, "stiff_vibrations_per_cm": [2299], "bonded_neighbours_Å": {"Si72": "H73 1.47, Cl76 2.03, Cl75 2.03, Cl74 2.03", "Cl76": "Si72 2.03"}, "hirshfeld_charges_e": {"Si72": 0.35, "Cl76": -0.1}, "homo_lumo_gap_eV": {"r²SCAN+rVV10": 7.48, "HSE06-D3(BJ)": 8.23}}]}, "structures": {"about": "Positions in Å of the reacting groups and the atoms that hold them, with the vacuum along +z. The minima and saddles are r²SCAN+rVV10's. The slab is periodic in its plane, so two bonded atoms may be printed a cell apart.", "the path's start": "Ge37 2.00 8.09 14.06; Ge39 4.01 4.61 14.06; Ge40 6.02 8.09 14.09; Ge46 4.01 6.93 14.83; Si72 3.90 6.86 17.20; H73 2.70 6.17 17.73; Cl74 5.54 5.90 17.99; Cl75 3.90 8.76 17.99; Cl76 7.81 9.10 18.53; H77 6.72 8.43 18.42", "the saddle": "Ge37 1.96 8.10 14.07; Ge39 4.01 4.56 14.08; Ge40 6.05 8.10 14.10; Ge46 4.00 6.92 14.72; Si72 3.29 6.50 17.30; H73 2.18 5.86 16.57; Cl74 4.09 4.96 18.34; Cl75 2.35 7.96 18.34; Cl76 5.62 7.85 17.76; H77 4.52 7.22 16.45", "the path's end": "Ge37 2.00 8.08 14.04; Ge39 4.01 4.61 14.09; Ge40 6.01 8.08 14.06; Ge46 4.00 6.94 14.83; Si72 4.30 4.95 18.57; H73 3.92 4.56 17.21; Cl74 4.46 3.29 19.73; Cl75 2.87 6.18 19.33; Cl76 6.08 5.93 18.53; H77 3.98 7.00 16.37"}, "run_times": ["relaxations with the learned potential PET-MAD and D3(BJ) (75 atoms): 49 s on 8 vCPUs (AMD EPYC).", "search for the step's paths with the learned potential PET-MAD and D3(BJ) (77 atoms): 762 s on 16 vCPUs (AMD EPYC).", "starts for a second search with the learned potential PET-MAD and D3(BJ) (77 atoms): 265 s on 8 vCPUs (AMD EPYC).", "searches for saddles and their ends with a learned potential, and not DFT (77 atoms): 37 s on one shared H100.", "single points on a second search's paths with the learned potential PET-MAD and D3(BJ) (77 atoms): 39 s on 4 vCPUs (AMD EPYC).", "search for the lowest product with the learned potential PET-MAD and D3(BJ) (77 atoms): 70 s on 16 vCPUs (Intel Xeon).", "first guesses at the step's saddles with the learned potential PET-MAD and D3(BJ) (77 atoms): 229 s on 16 vCPUs (AMD EPYC).", "relaxations with a learned potential, and not DFT (72 atoms): 6 s on one shared H100.", "checks of the proposed structures with the learned potential PET-MAD and D3(BJ) (77 atoms): 32 s on 8 vCPUs (Intel Xeon).", "single points of a molecule or a capped cluster in HSE06-D3(BJ), ωB97M-V, r²SCAN+rVV10, in a triple-zeta basis, in PySCF, 4 runs (17 to 19 atoms): 128 to 206 s each on 16 vCPUs (AMD EPYC, Intel Xeon).", "single points of a molecule or a capped cluster in HSE06-D3(BJ), ωB97M-V, r²SCAN+rVV10, in a triple-zeta basis, in PySCF, 3 runs (2 to 14 atoms): 6 to 87 s each on 8 vCPUs (AMD EPYC, Intel Xeon)."]}